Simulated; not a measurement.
{"formula": "K3NpMo2O10", "space_group": "P-1", "property": "Bader charges", "method": {"name": "r²SCAN+U (U = 1 eV on Np and 2.7 eV on Mo), with Bader's analysis of the density", "program": "our DFT code", "known_error": "In our tests on over 100 crystals, our DFT code's and VASP's mean charges of an element differed by 0.01 e in the median, and by about 0.3 e at most, in perchlorates, where our DFT code's match a calculation with all the electrons."}, "notes": ["Sites are numbered by element in the order of the structure's list, and are given only where an element's atoms differ by 0.05 e or more.", "A Bader charge is not an oxidation state: in a salt it's usually smaller, and in an alloy it also counts how the atoms share the space.", "Our own script averages the atoms' charges, and gives any maximum of the density on a bond between two like atoms of a non-metal or metalloid to those atoms.", "The values leave out spin–orbit coupling.", "The remaining notes are on the crystal's structure and ground state.", "The ground state's moments on neptunium are the spins alone, without the orbital moments that spin–orbit coupling brings. The real moments on neptunium, and their order, may be quite different, or they may vanish.", "With spin–orbit coupling a gap in r²SCAN+U is usually too narrow, so it needn't be nearer the real one than the gap without.", "r²SCAN+U can choose the wrong magnetic order, or give one to a crystal that really has none."], "caution": "The crystal's structure or ground state is in some doubt; see the notes after the results.", "values": {"mean_charges_e": {"K": 0.88, "Np": 2.72, "Mo": 2.73, "O": -1.08}, "charges_of_unlike_sites_e": {"O1": -1.15, "O2": -1.05, "O3": -1.12, "O4": -1.07, "O5": -1.1, "O6": -1.04, "O7": -1.12, "O8": -1.05, "O9": -1.04, "O10": -1.09}, "mean_basin_volumes_Å3": {"K": 20.2, "Np": 15.8, "Mo": 11.0, "O": 18.1}}, "structure": {"cell": {"a": 7.388, "b": 7.91, "c": 10.314, "alpha": 91.33, "beta": 94.62, "gamma": 109.39}, "sites": [["K", "2i", 0.2124, 0.341, 0.2315], ["K", "2i", 0.2679, 0.6224, 0.5956], ["K", "2i", 0.2791, 0.117, 0.9305], ["Np", "2i", 0.1414, 0.7968, 0.2615], ["Mo", "2i", 0.251, 0.6112, 0.9383], ["Mo", "2i", 0.3029, 0.1279, 0.5738], ["O", "2i", 0.0869, 0.3834, 0.9233], ["O", "2i", 0.0987, 0.5865, 0.3465], ["O", "2i", 0.1744, 0.1935, 0.6938], ["O", "2i", 0.1649, 0.7571, 0.8461], ["O", "2i", 0.1657, 0.9216, 0.4892], ["O", "2i", 0.1711, 1.0006, 0.1713], ["O", "2i", 0.3191, 0.694, 0.1043], ["O", "2i", 0.367, 0.2985, 0.4643], ["O", "2i", 0.4623, 0.6153, 0.8724], ["O", "2i", 0.4853, 0.8968, 0.3484]], "relaxed_in": "r²SCAN+U (U = 1 eV on Np and 2.7 eV on Mo)", "starting_structure": "a calculated one from the Materials Project"}, "ground_state": {"method": "r²SCAN+U", "program": "our DFT code", "energy_above_hull_meV_per_atom": 0, "magnetic_order": "antiferromagnetic", "kind_of_order_is_decided_in_this_method": false}, "notes_on_the_results": {"notes": ["The remaining notes are on the crystal's structure and ground state.", "The magnetic order is undecided, since the lowest states are too close to rank with confidence.", "The gap depends on the order: in r²SCAN+U and on the same k-points, another state, with a net moment of 2.0 μB per formula unit, has a gap that is 0.05 eV narrower."]}, "run_times": {"this_property": ["Our DFT code, r²SCAN+U single point with Bader charges (32 atoms, 75 k-points, spin-polarised): 3.6 min on 16 vCPUs (AMD EPYC)."]}}